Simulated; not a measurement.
{"formula": "C12H4Cl3O5S5", "space_group": "P-1", "property": "electric field gradients and quadrupole couplings", "method": {"name": "r²SCAN+rVV10", "program": "dft", "known_error": "In our tests on 74 crystals, 83 quadrupole couplings of various elements lay typically 10% from the measured ones, and within 25% four times in five, though small ones can be far off."}, "notes": ["The gradients are for atoms at rest. Vzz is the tensor's principal value of largest size. A coupling is the size of eQVzz/h, for the isotope's tabulated quadrupole moment Q (Stone, IAEA, INDC(NDS)-0833, 2021). A site's number counts its element's sites in the structure's order.", "Our tests had no ²H. Where water or a CH₃, NH₃ or NH₄ group turns, a measured coupling is an average, and can be far smaller."], "caution": "Some of these results are doubtful; see the notes after them.", "structure": {"cell": {"a": 8.05, "b": 9.35, "c": 10.852, "alpha": 80.6, "beta": 80.66, "gamma": 87.96}, "sites": [["C", "2i", 0.0035, 0.1257, 0.129], ["C", "2i", 0.1235, 0.3793, 0.0938], ["C", "2i", 0.1352, 0.1266, 0.0352], ["C", "2i", 0.1558, 0.5215, 0.1046], ["C", "2i", 0.1581, 0.7636, 0.1813], ["C", "2i", 0.2895, 0.7684, 0.0863], ["C", "2i", 0.322, 0.2966, 0.4969], ["C", "2i", 0.3287, 0.1845, 0.611], ["C", "2i", 0.3682, 0.838, 0.4527], ["C", "2i", 0.3702, 0.6961, 0.5407], ["C", "2i", 0.4645, 0.3542, 0.4267], ["C", "2i", 0.4917, 0.1091, 0.6245], ["H", "2i", 0.0777, 0.965, 0.8281], ["H", "2i", 0.1241, 0.8481, 0.2381], ["H", "2i", 0.1826, 0.0371, 0.9877], ["H", "2i", 0.3773, 0.8572, 0.0549], ["O", "2i", 0.2013, 0.1557, 0.6877], ["O", "2i", 0.2438, 0.6251, 0.5781], ["O", "2i", 0.3491, 0.8644, 0.7171], ["O", "2i", 0.3566, 0.1168, 0.2614], ["O", "2i", 0.4276, 0.0139, 0.8627], ["S", "2i", 0.0414, 0.7162, 0.811], ["S", "2i", 0.0364, 0.6111, 0.2157], ["S", "2i", 0.2422, 0.2863, 0.9851], ["S", "2i", 0.3165, 0.6217, 0.0083], ["S", "2i", 0.4794, 0.9521, 0.7471], ["Cl", "2i", 0.1275, 0.3491, 0.467], ["Cl", "2i", 0.1724, 0.9141, 0.4588], ["Cl", "2i", 0.467, 0.4912, 0.3019]], "relaxed_in": "r²SCAN+rVV10", "starting_structure": "a measured one from the Crystallography Open Database"}, "values": {"sites": {"C1": {"Vzz_1e21_V_per_m2": -2.63, "asymmetry": 0.06}, "C2": {"Vzz_1e21_V_per_m2": 1.36, "asymmetry": 0.59}, "C3": {"Vzz_1e21_V_per_m2": -2.68, "asymmetry": 0.08}, "C4": {"Vzz_1e21_V_per_m2": 1.62, "asymmetry": 0.33}, "C5": {"Vzz_1e21_V_per_m2": -2.57, "asymmetry": 0.08}, "C6": {"Vzz_1e21_V_per_m2": -2.83, "asymmetry": 0.08}, "C7": {"Vzz_1e21_V_per_m2": -2.72, "asymmetry": 0.49}, "C8": {"Vzz_1e21_V_per_m2": 3.88, "asymmetry": 0.07}, "C9": {"Vzz_1e21_V_per_m2": -3.24, "asymmetry": 0.16}, "C10": {"Vzz_1e21_V_per_m2": 3.96, "asymmetry": 0.08}, "C11": {"Vzz_1e21_V_per_m2": -2.81, "asymmetry": 0.85}, "C12": {"Vzz_1e21_V_per_m2": 1.51, "asymmetry": 0.87}, "H1": {"Vzz_1e21_V_per_m2": 2.72, "asymmetry": 0.06, "isotope": "2H", "quadrupole_coupling_size_MHz": 0.188, "highest_NQR_line_MHz": 0.144}, "H2": {"Vzz_1e21_V_per_m2": 2.84, "asymmetry": 0.06, "isotope": "2H", "quadrupole_coupling_size_MHz": 0.196, "highest_NQR_line_MHz": 0.15}, "H3": {"Vzz_1e21_V_per_m2": 2.83, "asymmetry": 0.05, "isotope": "2H", "quadrupole_coupling_size_MHz": 0.195, "highest_NQR_line_MHz": 0.149}, "H4": {"Vzz_1e21_V_per_m2": 2.67, "asymmetry": 0.09, "isotope": "2H", "quadrupole_coupling_size_MHz": 0.185, "highest_NQR_line_MHz": 0.143}, "O1": {"Vzz_1e21_V_per_m2": -18.6, "asymmetry": 0.29, "isotope": "17O", "quadrupole_coupling_size_MHz": 11.5, "highest_NQR_line_MHz": 3.39}, "O2": {"Vzz_1e21_V_per_m2": -18.3, "asymmetry": 0.35, "isotope": "17O", "quadrupole_coupling_size_MHz": 11.3, "highest_NQR_line_MHz": 3.32}, "O3": {"Vzz_1e21_V_per_m2": 11.9, "asymmetry": 0.26, "isotope": "17O", "quadrupole_coupling_size_MHz": 7.34, "highest_NQR_line_MHz": 2.17}, "O4": {"Vzz_1e21_V_per_m2": 11.6, "asymmetry": 0.23, "isotope": "17O", "quadrupole_coupling_size_MHz": 7.16, "highest_NQR_line_MHz": 2.13}, "O5": {"Vzz_1e21_V_per_m2": 11.8, "asymmetry": 0.29, "isotope": "17O", "quadrupole_coupling_size_MHz": 7.28, "highest_NQR_line_MHz": 2.15}, "S1": {"Vzz_1e21_V_per_m2": 17.8, "asymmetry": 0.52, "isotope": "33S", "quadrupole_coupling_size_MHz": 29.8, "highest_NQR_line_MHz": 15.6}, "S2": {"Vzz_1e21_V_per_m2": 17.7, "asymmetry": 0.57, "isotope": "33S", "quadrupole_coupling_size_MHz": 29.7, "highest_NQR_line_MHz": 15.7}, "S3": {"Vzz_1e21_V_per_m2": 17.6, "asymmetry": 0.59, "isotope": "33S", "quadrupole_coupling_size_MHz": 29.6, "highest_NQR_line_MHz": 15.6}, "S4": {"Vzz_1e21_V_per_m2": 17.4, "asymmetry": 0.55, "isotope": "33S", "quadrupole_coupling_size_MHz": 29.1, "highest_NQR_line_MHz": 15.3}, "S5": {"Vzz_1e21_V_per_m2": 3.18, "asymmetry": 0.44, "isotope": "33S", "quadrupole_coupling_size_MHz": 5.33, "highest_NQR_line_MHz": 2.75}, "Cl1": {"Vzz_1e21_V_per_m2": 36.5, "asymmetry": 0.25, "Vzz_axis": "towards a neighbouring C", "isotope": "35Cl", "quadrupole_coupling_size_MHz": 72.0, "highest_NQR_line_MHz": 36.4}, "Cl2": {"Vzz_1e21_V_per_m2": 36.8, "asymmetry": 0.36, "Vzz_axis": "towards a neighbouring C", "isotope": "35Cl", "quadrupole_coupling_size_MHz": 72.7, "highest_NQR_line_MHz": 37.1}, "Cl3": {"Vzz_1e21_V_per_m2": 36.4, "asymmetry": 0.23, "Vzz_axis": "towards a neighbouring C", "isotope": "35Cl", "quadrupole_coupling_size_MHz": 71.8, "highest_NQR_line_MHz": 36.2}}}, "ground_state": {"method": "r²SCAN+rVV10", "program": "dft", "energy_above_hull_meV_per_atom": 331, "magnetic_order": "none"}, "notes_on_the_results": {"notes": ["By Löwdin's projections, Cl1's p orbital along the axis of Vzz holds 1.23 electrons, and the two across it 1.90 each on average; Cl2's p orbital along the axis of Vzz holds 1.24 electrons, and the two across it 1.90 each on average; Cl3's p orbital along the axis of Vzz holds 1.25 electrons, and the two across it 1.92 each on average. These counts move charge from anions to cations, so they compare only between sites with like neighbours, and to about 0.03 electron. In our tests such counts followed large changes of a gradient, but not always those of about 10%.", "Where the asymmetry is near 1, Vzz's sign and axis say little.", "The remaining notes are on the crystal's structure and ground state.", "In r²SCAN+rVV10, a gap as narrow as this crystal's is often half the real one, or less."]}, "run_times": {"this_property": ["r²SCAN+rVV10 single point with electric field gradients (58 atoms, 48 k-points): 53 s on 16 vCPUs (Intel Xeon).", "r²SCAN+rVV10 single point (58 atoms, 48 k-points): 85 s on 16 vCPUs (Intel Xeon).", "Together these used 37 vCPU-minutes."]}}